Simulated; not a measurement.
{"material": "amorphous HfAl₂O₅", "defect": "Y in place of Hf", "method": "These results are calculated by density functional theory, in the hybrid HSE06 unless a key names another functional. The film is modelled by 6 periodic cells, with no surface, which were chosen from 8 for a low energy and a wide gap. First the learned potential PET-MAD-S 1.6 quenched them from the melt at about 70 K/ps, with springs to keep hot anions from pairing. r²SCAN then aged each by keeping whichever of over 100 local disturbances lowered it, and r²SCAN+rVV10 relaxed it to zero stress. Plain r²SCAN then relaxed its atoms once more. Each site is a random Hf atom of a cell. The film only relaxes about the defect, and isn't melted or annealed with it, so an impurity that was there during growth may be bonded otherwise. Our plane-wave PAW DFT code relaxed each charge at fixed volume and spin, first in r²SCAN (500 eV) from distorted starts and from the neighbouring charges' structures, and then in HSE06 (450 eV) from the best of those, at the k-point (¼, ¼, ¼), with Γ too for the band edges. Spin–orbit coupling and zero-point motion are left out. Charged cells have Kumagai and Oba's correction, and vertical levels that of Gake et al., both in our own code, with the film's dielectric constants from perturbation theory in r²SCAN, at Γ in one to three of its cells.", "known_error": "In our tests, mostly on vacancies, H and main-group guests in oxides and nitrides, a site's thermodynamic level in HSE06 moved by 0.05 eV in VASP at the same structures (root mean square), by 0.2 in a cell four times as large, and by 0.2 with 60% more starts, which moved a mean of six sites by 0.1. Most hardly moved, and a few by 1 eV or more. Those starts moved HSE06's vertical levels by 0.4 eV, and formation energies in both HSE06 and r²SCAN by 0.2, apart from two sites in Si₃N₄. Where we compared them, HSE06's gaps of such cells lay from about 1.5 eV under measured ones (SiO₂ and AlN) to about 1 over (Nb₂O₅), so whether a level near an edge is in a real film's gap isn't settled.", "check_against_measurements": "In HSE06, eleven vertical levels in amorphous oxides were 0.9 eV from measured absorption, photoemission and detrapping energies (root mean square), which misses our bar of 0.6, though an absorption also has the attraction that these leave out. The error in a change was 1.2 eV, against 2.1 for predicting none. HSE06's thermodynamic levels in two silicate glasses failed against redox potentials in melts: under 80% of pairs were in order, and changes were worse than predicting none. A melt compensates each charge and these cells don't, and the errors follow the defect's charge, by about 1 eV for each unit.", "definitions": "A level is the Fermi level at which two relaxed charges are equal in energy, whatever barrier lies between them. A vertical level keeps the atoms of its first charge, and has no attraction between electron and hole. Each method's edges are its own highest filled and lowest empty levels of the same cell with nothing added. They can be tail states, and they and the film's own traps can lie on the miscoordinated atoms that a fast quench leaves. U is the level at which a charge gains an electron less that at which it loses one. It is given only at sites where every carrier is on or beside the defect, and the spin on the Y changes in both steps with no bond between anions made or broken, so its mean needn't be the difference of the mean levels. A carrier counts as spread if under about half of it lies in a sphere of 15 atoms' volume. So small a cell can't hold a shallow, hydrogen-like state. A state with no unpaired electron is spin-restricted. Each method has its own state of each charge, which is the lowest that it found, except that one with a spread carrier has to be 0.7 eV lower to count, and one with a carrier trapped elsewhere 0.5 eV. Charges that weren't tried can be lower, as the film itself can trap further carriers. A bond is any contact within 0.45 Å of the covalent radii's sum that no third atom bridges at over 80°. Formation energies have the Fermi level at the method's own valence edge, and exchange atoms with hcp Y and hcp Hf. They leave out what the glass itself gained, where undoing the defect shows a gain. If the Y held all the change, its formal valence would be the charge plus 4. An atom's spin or share is that in its Voronoi cell.", "charges_tried": ["0", "−1"], "site": "1 of 6", "place_angstrom": [10.01, 4.77, 8.39], "bonds_of_the_Hf_that_was_there_in_r2scan": "O at 2.02, O at 2.02, O at 2.07, O at 2.10, O at 2.19, O at 2.22, O at 2.28 Å", "the_host_cells_atoms_by_number_of_bonds_in_r2scan": {"Al": {"4": 7, "5": 19, "6": 2}, "Hf": {"5": 1, "6": 4, "7": 8, "8": 1}, "O": {"2": 2, "3": 48, "4": 20}}, "structure_before_relaxing_made_from_the_r2scan_host": {"lattice_angstrom": [[10.701, 0.429, -0.087], [0.432, 10.55, 0.058], [-0.091, 0.06, 11.03]], "positions_angstrom": {"Al1": [8.18, 1.33, 3.96], "Al2": [1.84, 8.14, 5.42], "Al3": [6.03, 7.65, 1.26], "Al4": [7.5, 6.1, 3.25], "Al5": [4.05, 1.26, 1.24], "Al6": [1.04, 1.0, 4.58], "Al7": [5.02, 3.07, 10.17], "Al8": [5.67, 1.06, 7.17], "Al9": [3.54, 5.79, 11.49], "Al10": [9.41, 4.62, 0.32], "Al11": [4.93, 4.91, 3.36], "Al12": [7.87, 7.43, 9.69], "Al13": [9.04, 1.75, 6.68], "Al14": [6.92, 3.25, 7.72], "Al15": [5.75, 8.58, 8.24], "Al16": [3.57, 0.97, 8.9], "Al17": [7.53, 7.32, 6.59], "Al18": [1.52, 2.68, 6.97], "Al19": [4.56, 9.72, 5.93], "Al20": [3.55, 9.8, 3.42], "Al21": [8.38, 9.15, 2.15], "Al22": [6.75, 5.09, 10.49], "Al23": [5.56, 7.41, 4.66], "Al24": [1.27, 4.99, 5.55], "Al25": [7.17, 3.0, 2.05], "Al26": [10.53, 2.21, 2.16], "Al27": [9.54, 9.46, 4.95], "Al28": [5.02, 1.67, 4.08], "Hf29": [1.59, 10.29, 7.63], "Hf30": [3.28, 8.94, -0.15], "Hf31": [6.68, 10.73, 10.71], "Hf32": [8.6, 4.65, 5.59], "Hf33": [10.26, 10.85, 10.45], "Hf34": [0.98, 8.99, 2.26], "Hf35": [10.34, 6.63, 2.71], "Hf36": [1.98, 3.88, 2.41], "Hf37": [4.54, 4.37, 6.23], "Hf38": [2.85, 7.07, 8.22], "Hf39": [10.35, 7.93, 7.48], "Hf40": [1.39, 2.87, 10.62], "Hf41": [0.49, 6.99, 10.68], "O42": [7.77, 4.12, 0.75], "O43": [2.21, -0.12, 9.38], "O44": [5.91, 6.91, 2.87], "O45": [2.28, 8.47, 3.8], "O46": [3.92, 5.57, 7.66], "O47": [8.78, 2.19, 2.43], "O48": [4.36, 7.45, 0.81], "O49": [1.09, 3.23, 8.57], "O50": [11.25, 6.41, 8.71], "O51": [6.91, 9.18, 9.52], "O52": [6.84, 9.27, 1.28], "O53": [7.34, 1.5, 7.35], "O54": [7.25, 6.62, 4.98], "O55": [9.96, 6.26, 0.68], "O56": [0.4, 1.39, 6.24], "O57": [4.9, 4.82, 10.82], "O58": [1.22, 8.4, 8.51], "O59": [2.63, 2.28, 1.32], "O60": [0.47, 9.01, 6.15], "O61": [5.11, 2.75, 7.21], "O62": [5.61, 2.14, 0.77], "O63": [2.95, 10.68, 4.95], "O64": [8.56, 2.8, 5.08], "O65": [6.7, 4.52, 6.45], "O66": [4.15, 0.7, 2.89], "O67": [4.6, 5.9, 4.83], "O68": [1.1, 2.42, 3.57], "O69": [1.18, 7.02, 1.69], "O70": [2.02, 4.62, 0.33], "O71": [8.42, 10.05, 3.61], "O72": [3.07, 8.68, 6.64], "O73": [6.48, 3.74, 9.33], "O74": [4.26, 8.16, 9.1], "O75": [5.04, 10.22, 7.71], "O76": [9.79, 9.53, 1.17], "O77": [8.03, 0.95, 10.65], "O78": [5.19, 0.65, 5.5], "O79": [3.66, 5.06, 2.17], "O80": [6.91, 6.78, 0.01], "O81": [4.58, 10.53, 11.15], "O82": [8.78, 3.42, 7.53], "O83": [1.17, 5.21, 3.82], "O84": [10.11, 3.74, 10.13], "O85": [3.32, 2.5, 9.88], "O86": [9.06, 6.25, 7.04], "O87": [5.36, 1.34, 9.22], "O88": [10.69, 4.52, 6.23], "O89": [0.11, 0.19, 3.27], "O90": [10.96, 1.52, 0.46], "O91": [6.58, 1.87, 3.36], "O92": [1.4, 6.61, 6.29], "O93": [8.47, 5.59, 9.7], "O94": [8.94, 0.54, 5.42], "O95": [8.76, 8.59, 6.32], "O96": [2.52, 6.86, 10.29], "O97": [2.85, 9.69, 1.76], "O98": [2.57, 1.3, 7.43], "O99": [10.47, 8.35, 3.78], "O100": [6.9, 7.16, 8.23], "O101": [4.43, 3.36, 4.22], "O102": [6.62, 4.52, 2.99], "O103": [9.51, 8.24, 9.44], "O104": [2.5, 3.84, 6.05], "O105": [8.4, 7.4, 2.43], "O106": [5.84, 8.25, 6.37], "O107": [10.1, 0.73, 8.36], "O108": [1.08, 8.97, 11.05], "O109": [10.76, 3.94, 1.51], "O110": [9.09, 5.32, 3.73], "O111": [4.79, 8.92, 4.29], "Y112": [10.01, 4.77, 8.39]}}, "gap_in_hse06_ev": 5.98, "gap_in_r2scan_ev": 4.72, "levels": [{"charges": "0/−1", "above_valence_edge_in_hse06_ev": 1.16, "below_conduction_edge_in_hse06_ev": 4.82, "above_valence_edge_in_r2scan_ev": 0.39, "notes_on_hse06": ["Here the spin changes on the atoms beside the Y, and hardly on the Y itself."]}], "vertical_levels": [{"from_charge": "0", "to_charge": "−1", "above_valence_edge_in_hse06_ev": 3.04, "below_conduction_edge_in_hse06_ev": 2.94}], "gained_by_the_glass_itself_in_r2scan_ev": 0.03, "states_in_hse06": [{"charge": "0", "unpaired_electrons": 1, "carriers": "on or beside the defect", "lowest_of_the_charges_tried_at_fermi_levels": "below 1.16 eV", "formation_energy_in_r2scan_ev": 2.78, "bonds_of_the_added_Y": "O at 2.12, O at 2.19, O at 2.20, O at 2.20, O at 2.30, O at 2.35, O at 2.54 Å", "atoms_with_most_spin": [{"atom": "O93", "spin": 0.81, "from_the_added_atom_angstrom": 2.5, "bonds": "Al at 1.97, Al at 2.00, Y at 2.54 Å"}], "other_minima": [{"uncorrected_energy_over_this_in_hse06_ev": -0.2, "unpaired_electrons": 1, "carriers": "some trapped elsewhere in the film"}, {"uncorrected_energy_over_this_in_hse06_ev": 0.27, "unpaired_electrons": 1, "carriers": "some trapped elsewhere in the film"}, {"uncorrected_energy_over_this_in_hse06_ev": 0.53, "unpaired_electrons": 1}], "unpaired_electrons_tried_in_either_method": [1], "starts": {"HSE06": 4, "r²SCAN": 13}, "largest_force_ev_per_angstrom": 0.038, "relaxed_positions_of_atoms_that_moved_over_0.15_angstrom": {"Al2": [1.6, 8.13, 5.31], "Al4": [7.49, 6.28, 3.21], "Al5": [3.99, 1.12, 1.14], "Al8": [5.5, 1.14, 7.15], "Al10": [9.61, 4.44, 0.54], "Al11": [4.84, 4.83, 3.24], "Al12": [7.73, 7.61, 9.88], "Al13": [8.89, 1.52, 7.07], "Al15": [5.65, 8.44, 8.18], "Al16": [3.49, 0.94, 9.2], "Al17": [7.26, 6.73, 6.77], "Al18": [2.04, 2.5, 7.03], "Al19": [4.35, 10.06, 5.88], "Al20": [3.68, 9.66, 3.38], "Al21": [8.37, 9.29, 2.2], "Al22": [6.79, 5.06, 10.67], "Al24": [1.41, 4.93, 5.47], "Al25": [7.54, 3.32, 2.52], "Al26": [10.69, 2.17, 2.22], "Al27": [9.47, 9.58, 5.11], "Al28": [4.98, 1.68, 3.8], "Hf32": [8.67, 4.68, 5.45], "Hf36": [2.22, 3.81, 2.41], "Hf37": [4.65, 4.8, 6.57], "Hf38": [2.6, 7.12, 8.13], "Hf39": [10.05, 8.06, 7.59], "O42": [7.92, 4.1, 0.88], "O43": [1.89, 0.11, 9.49], "O44": [5.95, 7.2, 2.93], "O46": [3.76, 5.56, 8.08], "O47": [8.97, 2.22, 2.58], "O48": [4.41, 7.52, 0.67], "O49": [1.24, 2.97, 8.49], "O50": [11.28, 6.55, 8.66], "O51": [6.68, 9.1, 9.62], "O53": [7.2, 1.5, 7.44], "O56": [0.83, 1.36, 6.26], "O58": [1.08, 8.49, 8.57], "O59": [2.59, 2.13, 1.25], "O60": [0.32, 9.01, 6.24], "O61": [5.21, 3.0, 7.15], "O62": [5.45, 1.94, 0.51], "O63": [3.1, 10.75, 4.74], "O64": [7.98, 3.09, 4.69], "O65": [6.81, 4.89, 6.76], "O66": [4.33, 0.46, 2.7], "O67": [4.6, 5.72, 4.74], "O72": [2.83, 8.89, 6.59], "O74": [4.02, 8.37, 8.95], "O75": [5.49, 9.91, 7.24], "O76": [9.81, 9.71, 1.27], "O77": [8.04, 0.88, 10.47], "O78": [5.02, 1.01, 5.41], "O79": [3.63, 5.33, 2.12], "O80": [6.97, 6.76, 0.23], "O81": [4.43, 10.54, 10.87], "O82": [8.76, 3.32, 7.28], "O87": [5.25, 1.21, 9.0], "O88": [10.65, 4.61, 5.92], "O91": [6.57, 1.91, 3.11], "O92": [1.62, 6.57, 6.21], "O93": [8.35, 5.72, 9.66], "O94": [9.0, 0.82, 5.47], "O95": [8.58, 8.72, 6.42], "O98": [3.02, 1.03, 7.44], "O99": [10.61, 8.35, 3.96], "O100": [6.89, 7.09, 8.44], "O101": [4.09, 3.22, 3.47], "O102": [6.54, 4.74, 2.92], "O103": [9.4, 8.3, 9.59], "O104": [2.7, 3.87, 6.1], "O105": [8.52, 7.56, 2.51], "O106": [5.51, 7.31, 6.56], "O107": [9.95, 0.71, 8.29], "O109": [10.94, 3.86, 1.54], "O110": [9.04, 5.29, 3.49], "O111": [4.84, 8.93, 4.54], "Y112": [10.18, 4.7, 8.22]}}, {"charge": "−1", "unpaired_electrons": 0, "lowest_of_the_charges_tried_at_fermi_levels": "above 1.16 eV", "formation_energy_in_r2scan_ev": 3.17, "correction_included_in_hse06_ev": 0.17, "bonds_of_the_added_Y": "O at 2.12, O at 2.18, O at 2.21, O at 2.24, O at 2.31, O at 2.38, O at 2.45 Å", "unpaired_electrons_tried_in_either_method": [0], "starts": {"HSE06": 2, "r²SCAN": 11}, "largest_force_ev_per_angstrom": 0.005, "relaxed_positions_of_atoms_that_moved_over_0.15_angstrom": {"Al2": [1.61, 8.14, 5.3], "Al4": [7.5, 6.26, 3.23], "Al5": [4.0, 1.13, 1.14], "Al6": [1.18, 1.05, 4.55], "Al8": [5.51, 1.11, 7.14], "Al11": [4.85, 4.8, 3.22], "Al12": [7.81, 7.41, 9.86], "Al13": [8.9, 1.51, 7.07], "Al15": [5.68, 8.43, 8.22], "Al16": [3.5, 0.93, 9.2], "Al17": [7.22, 6.68, 6.78], "Al18": [2.04, 2.51, 7.03], "Al19": [4.35, 10.03, 5.87], "Al20": [3.69, 9.66, 3.37], "Al21": [8.37, 9.29, 2.22], "Al22": [6.85, 5.02, 10.6], "Al24": [1.41, 4.93, 5.48], "Al25": [7.5, 3.26, 2.4], "Al27": [9.5, 9.59, 5.1], "Al28": [4.97, 1.67, 3.81], "Hf36": [2.18, 3.83, 2.38], "Hf37": [4.66, 4.8, 6.57], "Hf38": [2.62, 7.11, 8.13], "Hf39": [10.06, 8.04, 7.58], "O42": [7.9, 4.05, 0.85], "O43": [1.9, 0.11, 9.49], "O44": [5.95, 7.15, 2.92], "O46": [3.74, 5.52, 8.09], "O47": [8.95, 2.24, 2.61], "O48": [4.42, 7.52, 0.67], "O49": [1.27, 3.0, 8.49], "O50": [11.32, 6.54, 8.67], "O51": [6.72, 9.05, 9.65], "O53": [7.2, 1.47, 7.42], "O56": [0.85, 1.37, 6.25], "O58": [1.1, 8.49, 8.55], "O59": [2.6, 2.14, 1.25], "O61": [5.21, 2.98, 7.12], "O62": [5.47, 1.93, 0.51], "O63": [3.11, 10.76, 4.72], "O64": [7.97, 3.05, 4.81], "O65": [6.81, 4.86, 6.76], "O66": [4.34, 0.45, 2.69], "O67": [4.59, 5.68, 4.72], "O71": [8.46, 10.15, 3.72], "O72": [2.85, 8.9, 6.58], "O74": [4.03, 8.37, 8.95], "O75": [5.52, 9.86, 7.21], "O76": [9.8, 9.69, 1.27], "O77": [8.03, 0.87, 10.48], "O78": [5.02, 0.98, 5.4], "O79": [3.64, 5.3, 2.1], "O80": [6.97, 6.72, 0.23], "O81": [4.44, 10.53, 10.88], "O82": [8.77, 3.3, 7.32], "O87": [5.25, 1.14, 8.99], "O88": [10.66, 4.6, 5.95], "O91": [6.57, 1.91, 3.14], "O92": [1.62, 6.58, 6.2], "O94": [9.03, 0.81, 5.47], "O95": [8.63, 8.74, 6.41], "O98": [3.02, 1.03, 7.43], "O99": [10.62, 8.38, 3.95], "O100": [6.88, 7.09, 8.43], "O101": [4.09, 3.2, 3.46], "O102": [6.57, 4.69, 2.93], "O103": [9.43, 8.24, 9.57], "O104": [2.71, 3.87, 6.09], "O105": [8.52, 7.56, 2.53], "O106": [5.44, 7.23, 6.56], "O107": [9.97, 0.7, 8.29], "O109": [10.91, 3.88, 1.44], "O110": [9.06, 5.32, 3.56], "O111": [4.85, 8.91, 4.53], "Y112": [10.13, 4.71, 8.27]}}]}